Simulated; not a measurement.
{"title": "PH₃(g) → PH₂* + H*, at two bonded surface atoms (bare Al and bare N) on AlN(11-20)", "sort": "dissociative adsorption", "process": "epitaxy on AlN from the vapour, or its doping, pretreatment or contamination", "equation": "PH₃(g) → PH₂* + H*", "surface": "AlN(11-20): the unreconstructed a-plane. It is clean. The site is two bonded surface atoms (Al and N), which are bare. In the equation, * marks a group on the surface.", "molecules": ["phosphine"], "series": [{"series": "dissociative adsorption, as the reaction changes (crystal: AlN; face: (11-20); cover of the other sites: none; at two bonded surface atoms (bare Al and bare N))", "what_changes": "the reaction", "here": "PH₃(g) → PH₂* + H*"}, {"series": "dissociative adsorption, as the crystal changes (reaction: PH₃(g) → PH₂* + H*; face: (11-20); cover of the other sites: none; site: two bonded surface atoms)", "what_changes": "the crystal", "here": "AlN, at two bonded surface atoms (bare Al and bare N)"}, {"series": "dissociative adsorption, as the face changes (reaction: PH₃(g) → PH₂* + H*; crystal: AlN; cover of the other sites: none)", "what_changes": "the face", "here": "(11-20), at two bonded surface atoms (bare Al and bare N)"}], "method": {"slab": "The slab has 5 atomic layers, and was built at the bulk's r²SCAN+rVV10 lattice constants. Its lowest layer is held, as is the underside's ending of H. The top's reconstruction and cover were chosen, and weren't tested against others. For this record DFT relaxed all but the 32 held atoms of the slab's 96 (Al₄₀N₄₀H₁₆), in a periodic cell of 10.75 by 9.95 Å at 90° (1.07 nm²) that is 22.5 Å high. Any DFT that went into making the slab beforehand, as for its lattice constants, was done in our DFT code, another plane-wave PAW code.", "dft": "Plane-wave PAW DFT in VASP 6.6.1, with a cutoff of 500 eV, a 2×2 mesh of k-points shifted from Γ by 0.5 and 0.5 of a step, Gaussian smearing of 0.02 eV and a dipole correction. Each gas is one molecule in a box, at the same cutoff. The PAW datasets are VASP's Al, H_GW, N_GW_new and P_h, whose projectors are applied in real space on slabs. Structures were converged on r²SCAN+rVV10's own forces, to 0.03 eV/Å unless a doubt says otherwise, by our optimiser, in which a learned potential only chooses the next point. Each energy is then a single point from a fresh start, with its total moment held at a whole number. Where a closed shell on a slab had orbitals that polarise easily, or a narrow gap, a start with opposed moments was tried too, and a triplet if that won, if the gap was narrow or, in r²SCAN+rVV10, if one atom had filled and empty levels close together. A molecule with a small gap was tried at other total moments. Other methods began from r²SCAN+rVV10's moments, and on a slab kept an open shell's total. The lowest state is given, and that search can miss a lower one. The values in HSE06-D3(BJ), rev-vdW-DF2 and RPBE are such single points on r²SCAN+rVV10's structures, and not those methods' own minima or saddles. RPBE has no dispersion term, so can put a state that dispersion binds, as it does a large adsorbed molecule, far too high. Short launches in RPBE start each run, seed its spins, and print the charges of r²SCAN+rVV10's orbitals, which they then hold still. Their energies and forces, of which VASP can warn, aren't used.", "search": "Paths were searched with the potential PET-MAD (PET-MAD-S 1.6, learned from r²SCAN without spin), with D3(BJ) added. From 2 choices of reacting atoms it relaxed 105 poses with the bonds half made, tried to climb from 16 of them to saddles, and drove the bonds from 10 other starts, and found 17 paths, repeats included. The choices were of these sorts: PH₂ goes to the Al atom and H to the N atom; PH₂ goes to the N atom and H to the Al atom. 4 of the lowest paths were then tried in DFT. The record gives one that runs downhill from the gas if there is one, and otherwise the lowest, preferring those without side reactions. Each saddle has a negative curvature in DFT, and was followed down on both sides. A lower path, or another reaction altogether, may exist. Any barrier between the gas and the path's start wasn't searched for in DFT.", "zero_point_terms": "They are harmonic, from the vibrations of 10 atoms at and around the reacting bonds, with all the others held. Each is for r²SCAN+rVV10's own states, and needn't suit a method whose value is between others. DFT's are from central differences of 0.03 Å, which soften the turning of an X–H, so that a free H₂'s or HF's reads up to about 200i cm⁻¹. "}, "known_errors": ["This sort of step missed our check against measurements. Against 3 measured activation energies of hydrides' and HCl's sticking on Si(001) and Ge(001), with zero-point terms added and the lowest of our mechanisms for each, r²SCAN+rVV10 was off by 0.33 eV on average (98% of their mean size), and too low in each. On the same structures the error was 0.26 eV (77%) in HSE06-D3(BJ), 0.21 eV (62%) in rev-vdW-DF2, 0.19 eV (57%) in RPBE. An apparent activation energy of sticking is only a rough measure of the saddle's energy from the gas. These checks, and any counts of repeated searches, are from calculations in our DFT code, another code. On our DFT code's structures for 81 cases, VASP's barriers and energies differed from that code's by a mean 0.016 eV in r²SCAN+rVV10 (1.4% of their mean size), by 0.009 eV or less in HSE06-D3(BJ) and RPBE (under 1%), and by 0.031 eV in rev-vdW-DF2 (3%). In the 38 quickest of 64 cases that were repeated whole, r²SCAN+rVV10's values differed by a median 0.013 eV (1%). But three of those searches ended with another path or site, and had values up to fourfold, or 1.5 eV, apart.", "In 94 random steps of this kind, a second search with two to four times the tries found a path more than 0.1 eV lower, or one with no barrier, in 6, where barriers averaged 1.0 eV. Six slower ones hadn't ended, and neither search can find a mechanism that wasn't among its routes.", "In our DFT code, a finer k-mesh moved barriers and reaction energies by under 0.01 eV on average (under 1%), and by 0.17 eV at most.", "Energies are electronic ones, extrapolated to no smearing, with no zero-point, thermal or entropy terms and no spin–orbit coupling. They hold for this slab and coverage, and the slab's size wasn't varied for this case."], "reacting_bonds": {"site_and_mechanism": "PH₂ goes to the Al atom and H to the N atom", "bonds_to_form": ["P97–Al10", "H98–N7"], "bonds_to_break": ["P97–H98"]}, "outcome": "One saddle was found on the path.", "values": [{"quantity": "barrier", "definition": "The energy of the saddle less that of the path's start.", "eV": {"r²SCAN+rVV10": 1.18, "HSE06-D3(BJ)": 1.2, "rev-vdW-DF2": 1.16, "RPBE": 1.11}, "agreement": "The slab's 3 methods with dispersion span 0.04 eV, or 3% of r²SCAN+rVV10's value.", "zero_point_term_to_add_eV": {"r²SCAN+rVV10": -0.12}}, {"quantity": "saddle's energy from the gas", "definition": "The energy of the saddle less that of the reactants apart. It's negative where the saddle lies below the gas's level.", "eV": {"r²SCAN+rVV10": 0.13, "HSE06-D3(BJ)": 0.03, "rev-vdW-DF2": 0.19, "RPBE": 0.65}, "agreement": "The slab's 3 methods with dispersion agree on the sign, and span 0.16 eV, or 123% of r²SCAN+rVV10's value. RPBE, without dispersion, has the same sign as r²SCAN+rVV10.", "zero_point_term_to_add_eV": {"r²SCAN+rVV10": -0.03}}, {"quantity": "reverse barrier", "definition": "The energy of the saddle less that of the path's end.", "eV": {"r²SCAN+rVV10": 1.5, "HSE06-D3(BJ)": 1.59, "rev-vdW-DF2": 1.43, "RPBE": 1.42}, "agreement": "The slab's 3 methods with dispersion span 0.16 eV, or 11% of r²SCAN+rVV10's value.", "zero_point_term_to_add_eV": {"r²SCAN+rVV10": -0.14}}, {"quantity": "adsorption energy", "definition": "The energy of the path's start less that of the reactants apart. It's negative where the gas binds, before it reacts. Only places near the reacting sites were searched.", "eV": {"r²SCAN+rVV10": -1.05, "HSE06-D3(BJ)": -1.17, "rev-vdW-DF2": -0.97, "RPBE": -0.45}, "agreement": "The slab's 3 methods with dispersion agree on the sign, and span 0.20 eV, or 19% of r²SCAN+rVV10's value. RPBE, without dispersion, has the same sign as r²SCAN+rVV10.", "zero_point_term_to_add_eV": {"r²SCAN+rVV10": 0.09}}, {"quantity": "reaction energy", "definition": "The energy of the path's end less that of the reactants apart. It's negative where the step releases energy. The product is the minimum in which this path ends, and may not be the lowest.", "eV": {"r²SCAN+rVV10": -1.37, "HSE06-D3(BJ)": -1.56, "rev-vdW-DF2": -1.24, "RPBE": -0.77}, "agreement": "The slab's 3 methods with dispersion agree on the sign, and span 0.32 eV, or 23% of r²SCAN+rVV10's value. RPBE, without dispersion, has the same sign as r²SCAN+rVV10.", "zero_point_term_to_add_eV": {"r²SCAN+rVV10": 0.11}}, {"quantity": "reaction energy to the lowest product found", "definition": "The same equation's energy, to the lowest product of a separate search over sites and conformers, which a learned potential proposed and DFT relaxed. No path to that product was calculated. This case's series take this value. Its route or site, before it relaxed: PH₂ goes to the Al atom and H to the N atom. In it N7 is bonded to H98, Al5, Al25 and Al10; Al10 is bonded to N12, N24, N7 and P97; P97 is bonded to H99, H100, Al10 and Al6; H98 is bonded to N7.", "eV": {"r²SCAN+rVV10": -1.67, "HSE06-D3(BJ)": -1.87, "rev-vdW-DF2": -1.58, "RPBE": -0.95}, "agreement": "The slab's 3 methods with dispersion agree on the sign, and span 0.29 eV, or 17% of r²SCAN+rVV10's value. RPBE, without dispersion, has the same sign as r²SCAN+rVV10."}], "rate_constants": {"about": "log₁₀ of rates in s⁻¹ over one saddle at one site, by harmonic transition-state theory. Each takes its method's energies, and r²SCAN+rVV10's quantum vibrations of the atoms that the zero-point terms cover, with those under 50 cm⁻¹ raised to that. The spread is that of the methods with dispersion. It isn't the whole error, since tunnelling, other paths, anharmonic motion and the other atoms' entropy are left out. None is given where a barrier is too low for the theory, or from a molecule that the method binds by under 3kT. They haven't been checked against measurements, and aren't rates of growth or etching.", "tables": [{"of": "From the gas over the saddle. It's for a free site and an ideal gas at 1 Torr, and holds while adsorbed molecules mostly desorb again. None is given where they would mostly fill the site.", "rates": [{"celsius": 1100, "log10_per_second": {"r²SCAN+rVV10": 2.6, "HSE06-D3(BJ)": 2.9, "rev-vdW-DF2": 2.4, "RPBE": 0.7}, "spread_in_decades": 0.5}, {"celsius": 1350, "log10_per_second": {"r²SCAN+rVV10": 2.8, "HSE06-D3(BJ)": 3.1, "rev-vdW-DF2": 2.6, "RPBE": 1.1}, "spread_in_decades": 0.5}, {"celsius": 1600, "log10_per_second": {"r²SCAN+rVV10": 2.9, "HSE06-D3(BJ)": 3.2, "rev-vdW-DF2": 2.8, "RPBE": 1.5}, "spread_in_decades": 0.4}]}, {"of": "From the path's start over the saddle. The molecule can desorb instead, so this doesn't rank gases by how readily they react.", "rates": [{"celsius": 1100, "log10_per_second": {"r²SCAN+rVV10": 9.1, "HSE06-D3(BJ)": 9.0, "rev-vdW-DF2": 9.1, "RPBE": 9.3}, "spread_in_decades": 0.1}, {"celsius": 1350, "log10_per_second": {"r²SCAN+rVV10": 9.7, "HSE06-D3(BJ)": 9.6, "rev-vdW-DF2": 9.8, "RPBE": null}, "spread_in_decades": 0.2}, {"celsius": 1600, "log10_per_second": {"r²SCAN+rVV10": 10.2, "HSE06-D3(BJ)": 10.1, "rev-vdW-DF2": 10.2, "RPBE": null}, "spread_in_decades": 0.1}]}, {"of": "Backwards from the path's end over the saddle.", "rates": [{"celsius": 1100, "log10_per_second": {"r²SCAN+rVV10": 8.0, "HSE06-D3(BJ)": 7.7, "rev-vdW-DF2": 8.3, "RPBE": 8.3}, "spread_in_decades": 0.6}, {"celsius": 1350, "log10_per_second": {"r²SCAN+rVV10": 8.8, "HSE06-D3(BJ)": 8.5, "rev-vdW-DF2": 9.0, "RPBE": 9.1}, "spread_in_decades": 0.5}, {"celsius": 1600, "log10_per_second": {"r²SCAN+rVV10": 9.4, "HSE06-D3(BJ)": 9.2, "rev-vdW-DF2": 9.6, "RPBE": 9.6}, "spread_in_decades": 0.4}]}]}, "notes": ["HSE06-D3(BJ)'s exact exchange is on VASP's coarser grid (PRECFOCK = Fast). "], "states": {"about": "All of these are r²SCAN+rVV10's, unless a key names another method. An atom's number is its place in the cell, and a bonded neighbour is any atom within about 1.3 times the sum of the covalent radii, which at a saddle can be a mere contact. Energies count from the surface before the step, with any arriving gas far away. An imaginary wavenumber is from DFT's curvature along a direction that the optimiser's model gave, so its size is roughly a lower limit. Stiff vibrations are the harmonic ones above 1300 cm⁻¹, of the atoms around the reacting bonds alone. A slab's gap and edges are those of the whole thin slab at its k-points, surface states and underside included, so they aren't the material's own. Those points omit Γ, so they can overstate even the slab's gap, and serve only to compare states. Where a molecule has no bound empty level, its LUMO is a state of its box. The dipole is the whole cell's, and is positive where its positive end is on top. Bader's charges are from VASP's smooth valence density, in basins that critic2 found, and in tests lay up to 0.23 e from those of our DFT code (about 6% of Si's, and 10% of H's). ", "in_order": [{"state": "the surface before the step", "is": "a minimum", "bonded_neighbours_Å": {"N7": "Al5 1.78, Al10 1.79, Al25 1.85", "Al10": "N12 1.78, N7 1.79, N24 1.85"}, "bader_charges_e": {"N7": -2.34, "Al10": 2.34}, "gap_eV": {"r²SCAN+rVV10": 4.03, "HSE06-D3(BJ)": 4.75}, "band_edges_from_the_vacuum_eV": {"r²SCAN+rVV10": {"highest_filled": -6.06, "lowest_empty": -2.03}, "HSE06-D3(BJ)": {"highest_filled": -6.55, "lowest_empty": -1.8}}, "dipole_e_Å": 0.78}, {"state": "the arriving gas", "is": "a molecule of PH₃", "lengths_Å": {"P97–H98": 1.42}, "stiff_vibrations_per_cm": [2391, 2400, 2401], "bonded_neighbours_Å": {"P97": "H98 1.42, H100 1.42, H99 1.42", "H98": "P97 1.42"}, "bader_charges_e": {"P97": 1.35, "H98": -0.45}, "homo_lumo_gap_eV": {"r²SCAN+rVV10": 6.75, "HSE06-D3(BJ)": 6.92}}, {"state": "the path's start", "is": "a minimum", "energy_eV": -1.05, "lengths_Å": {"P97–Al10": 2.49, "H98–N7": 3.67, "P97–H98": 1.41}, "stiff_vibrations_per_cm": [2417, 2457, 2493], "bonded_neighbours_Å": {"N7": "Al5 1.78, Al10 1.82, Al25 1.84", "Al10": "N12 1.81, N7 1.82, N24 1.89, P97 2.49", "P97": "H99 1.40, H100 1.41, H98 1.41, Al10 2.49", "H98": "P97 1.41"}, "bader_charges_e": {"N7": -2.33, "Al10": 2.37, "P97": 1.32, "H98": -0.45, "sum over the atoms from the gas": -0.02}, "gap_eV": {"r²SCAN+rVV10": 3.8, "HSE06-D3(BJ)": 4.51}, "dipole_e_Å": 1.14}, {"state": "the saddle", "is": "a saddle", "energy_eV": 0.13, "lengths_Å": {"P97–Al10": 2.4, "H98–N7": 1.49, "P97–H98": 1.66}, "angles_deg": {"H98–P97–Al10": 61, "P97–H98–N7": 133}, "imaginary_wavenumber_per_cm": 1256, "stiff_vibrations_per_cm": [1367, 2453, 2492], "bonded_neighbours_Å": {"N7": "Al5 1.80, Al25 1.87, Al10 1.90", "Al10": "N12 1.81, N24 1.87, N7 1.90, P97 2.40", "P97": "H99 1.40, H100 1.41, H98 1.66, Al10 2.40", "H98": "P97 1.66"}, "bader_charges_e": {"N7": -2.2, "Al10": 2.37, "P97": 0.51, "H98": 0.2, "sum over the atoms from the gas": -0.18}, "gap_eV": {"r²SCAN+rVV10": 3.67, "HSE06-D3(BJ)": 4.33}, "dipole_e_Å": 0.88}, {"state": "the path's end", "is": "a minimum", "energy_eV": -1.37, "lengths_Å": {"P97–Al10": 2.36, "H98–N7": 1.02, "P97–H98": 3.27}, "stiff_vibrations_per_cm": [2374, 2395, 3434], "bonded_neighbours_Å": {"N7": "H98 1.02, Al5 1.85, Al25 1.91, Al10 1.99", "Al10": "N12 1.83, N24 1.93, N7 1.99, P97 2.36", "P97": "H99 1.42, H100 1.42, Al10 2.36", "H98": "N7 1.02"}, "bader_charges_e": {"N7": -2.05, "Al10": 2.33, "P97": 0.19, "H98": 0.43, "sum over the atoms from the gas": -0.31}, "gap_eV": {"r²SCAN+rVV10": 2.84, "HSE06-D3(BJ)": 3.5}, "dipole_e_Å": 0.45}]}, "structures": {"about": "Positions in Å of the reacting groups and the atoms that hold them, with the vacuum along +z. The slab is periodic in its plane, so two bonded atoms may be printed a cell apart. The minima and saddles are r²SCAN+rVV10's.", "the path's start": "Al5 4.64 2.60 13.31; N7 4.49 4.37 13.48; Al10 6.18 5.05 13.44; N12 6.27 6.85 13.49; N24 7.17 4.39 11.96; Al25 3.59 4.98 12.00; P97 7.38 4.26 15.48; H98 6.47 4.04 16.55; H99 8.10 3.06 15.58; H100 8.26 5.14 16.13", "the saddle": "Al5 4.63 2.57 13.28; N7 4.48 4.35 13.51; Al10 6.25 5.05 13.47; N12 6.26 6.85 13.46; N24 7.17 4.39 11.97; Al25 3.58 4.99 12.00; P97 6.26 4.43 15.78; H98 4.83 4.44 14.95; H99 6.53 3.16 16.33; H100 6.49 5.31 16.86", "the path's end": "Al5 4.65 2.52 13.30; N7 4.48 4.34 13.49; Al10 6.34 5.04 13.63; N12 6.24 6.85 13.46; N24 7.14 4.39 12.00; Al25 3.57 5.01 11.95; P97 6.97 4.33 15.79; H98 4.04 4.63 14.37; H99 7.88 3.31 15.43; H100 7.97 5.32 15.98"}, "run_times": ["relaxations with the learned potential PET-MAD and D3(BJ) (96 atoms): 29 s on 8 vCPUs (Intel Xeon).", "search for the step's paths with the learned potential PET-MAD and D3(BJ) (100 atoms): 1,596 s on 16 vCPUs (Intel Xeon).", "r²SCAN+rVV10 relaxation in VASP, with the learned potential PET-MAD choosing the steps, 3 runs (96 to 100 atoms): 275 to 349 s each on 32 vCPUs (AMD EPYC, Intel Xeon).", "r²SCAN+rVV10 single point in VASP, after a rough start in RPBE, 6 runs (96 to 100 atoms): 199 to 493 s each on 32 vCPUs (AMD EPYC, Intel Xeon).", "r²SCAN+rVV10 relaxation of a molecule in VASP, with the learned potential PET-MAD choosing the steps (4 atoms): 144 s on 8 vCPUs (AMD EPYC).", "r²SCAN+rVV10 single point of a molecule in VASP, after a rough start in RPBE (4 atoms): 100 s on 8 vCPUs (AMD EPYC).", "r²SCAN+rVV10 search for saddles and their ends in VASP, with the learned potential PET-MAD choosing the steps (100 atoms): 4,015 s on 32 vCPUs (AMD EPYC).", "rev-vdW-DF2 single point of a molecule in VASP, after a rough start in RPBE (4 atoms): 47 s on 8 vCPUs (AMD EPYC).", "RPBE single point of a molecule in VASP, after a rough start in RPBE (4 atoms): 17 s on 8 vCPUs (AMD EPYC).", "HSE06-D3(BJ) single point of a molecule in VASP, after a rough start in RPBE (4 atoms): 37 s on 8 vCPUs (AMD EPYC).", "rev-vdW-DF2 single point in VASP, after a rough start in RPBE, 5 runs (96 to 100 atoms): 212 to 313 s each on 16 vCPUs (AMD EPYC, Intel Xeon).", "RPBE single point in VASP, after a rough start in RPBE, 5 runs (96 to 100 atoms): 191 to 266 s each on 16 vCPUs (AMD EPYC, Intel Xeon).", "HSE06-D3(BJ) single point in VASP, after a rough start in RPBE, 5 runs (96 to 100 atoms): 829 to 1,566 s each on 32 vCPUs (AMD EPYC, Intel Xeon).", "r²SCAN+rVV10 force constants by finite differences in VASP, 4 runs (96 to 100 atoms): 2,882 to 5,214 s each on 32 vCPUs (AMD EPYC, Intel Xeon).", "r²SCAN+rVV10 force constants by finite differences in VASP (4 atoms): 666 s on 8 vCPUs (AMD EPYC).", "search for the lowest product with the learned potential PET-MAD and D3(BJ) (100 atoms): 213 s on 16 vCPUs (Intel Xeon)."]}